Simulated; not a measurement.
{"what": "The passage of one H₂ molecule from the gas through graphene with a divacancy whose 4 rim atoms are replaced by O.", "series": ["Gases through graphene with a divacancy whose 4 rim atoms are replaced by O (the gas changes)", "H₂ through openings in graphene (the opening changes)"], "method": "Plane-wave PAW DFT in VASP 6.6.1, with Gaussian smearing of 0.05 eV, and a correction of the energy for the cell's dipole. Structures, and every value that names no other method, are from r²SCAN+rVV10 on a shifted 2×2 k-mesh, at its own lattice constant. Structures, paths and vibrations are on quicker settings (450 eV, coarser grids and softer datasets), and the values under energies are single points at 500 eV. At each minimum and top the next lower total moment was tried too. So was the next higher, if the free guest and the empty sheet have that much, if moments were opposed, or if the gap for turning a spin was under 1.2 eV. Where a low-lying state had two or more unpaired electrons on separate atoms, one start with those opposed was tried as well. The values of HSE06+D3(BJ), rev-vdW-DF2, RPBE+D3(0) are single points at those structures, from r²SCAN+rVV10's lowest spin state and any of another total within 0.4 eV, and not their own minima or saddles. D3 is added by the library dftd3, with no three-body term. Each value under energies includes the change that r²SCAN+rVV10 gave on a shifted 4×4 k-mesh. The periodic cell is neutral, with one guest, and the sheet free-standing, with no substrate or field. Spin is collinear, with no spin–orbit coupling. Energies are static, with no zero-point or thermal terms, except where they say so.", "search": "The learned potential PET-MAD-S 1.6 proposed the structures. It relaxed the gas from 36 random places and turns within the sheet, each at a fixed height and within 2.1 Å of the defect's middle, and from ten above it. From 1 of the lowest of those in which the gas and the sheet stayed whole, it pulled the gas out to both sides, which gave 1 whole way through. r²SCAN+rVV10 followed the lowest from end to end, by our own optimiser: each image was relaxed across the path, with a spring to its proposed place, and the saddles of any highest humps were then converged with no spring. A saddle's order was tested only in the gas's own vibrations. Minima were relaxed in r²SCAN+rVV10 with every atom free and the cell fixed. No way was tried on which the gas comes out in pieces or changes atoms with the sheet, and reactions weren't searched for, so a lower route or minimum may exist.", "lab_check": "This kind missed four of its five marks against measurements, in r²SCAN+rVV10, one of them only for want of two rates. The barriers out of bilayer silica's cage for Ar, Kr and Xe are 1% under, 11% over and 22% over those that we infer from release temperatures on Ru (Zhong et al., Adv. Funct. Mater. 29, 1806583), so their rise from Ar to Xe is 57% too steep. Ten wells on graphene are 19% deeper in all than values scaled from graphite's, and neon's twice as deep. Three wells' heights are within 4%. Of twelve measured limits on rates through perfect sheets, ten are met, and for two we have no rate. We found no measured barrier for a known vacancy, boundary or hole, so those are unchecked.", "known_errors": "The search can miss a lower path or minimum. Eight random cases were searched again, harder and from another seed: seven gave the same within 2 meV, and one a top 16% higher. In cells 1.8 times as large, three cases on graphene and h-BN had tops and wells within 7%. The other functionals are at the main one's lattice constant, so part of their spread is strain. In graphene and h-BN, RPBE gains about 0.8 eV for each Å by which the sheet's bonds lengthen in all, which can be most of a low barrier, and rev-vdW-DF2 a third of that. On the chalcogenides that turns the relaxations' noise into up to 0.01 eV, or all of helium's well. ", "definitions": "Energies count from the free, relaxed gas and the empty sheet, unless they say otherwise. The path runs from above the sheet to below it. A height is that of the gas's centre of mass over the sheet's middle plane, as that lies about the opening. A well is a minimum in which the gas is whole, and none of its atoms lies within 1.2 times their covalent radii's sum of one of the sheet's. A minimum that fails that test counts as bonded, but for a noble gas's. The energy that is simply called the well's is that of the lowest before the path's first hump, or where the faces are alike, of any deeper one after its last, whose mirror image would come first. One within the opening is any between the first and last humps, and can lie outside the sheet. The contacts are the shortest, and the tightest for the atoms' covalent radii, and needn't be whole shells. An element's widening is the mean move, away from the gas and within the sheet's plane, of its atom that is nearest to the gas and any up to 0.3 Å further. A tilt is the angle of the molecule's axis from the upward normal.", "empty_sheet": {"cell": "C66O4", "lattice_constant_A": 2.456, "faces_are_alike": true, "widest_straight_channel_radius_to_the_nuclei_A": 1.9, "buckling_A": 0.0, "cell_moment_muB": 0, "about": "It was relaxed from the lowest form that an earlier search, in our DFT code, had found from starts near the plain cut. One whose atoms have hopped to other sites could be lower.", "largest_move_as_the_opening_relaxed_A": 0.1}, "free_gas": {"bonds_A": ["H–H 0.742"], "moment_muB": 0}, "energies": {"top_over_the_free_gas_eV": {"r²SCAN+rVV10": 2.14, "HSE06+D3(BJ)": 2.1, "rev-vdW-DF2": 2.16, "RPBE+D3(0)": 2.18}, "well_over_the_free_gas_eV": {"r²SCAN+rVV10": -0.066, "HSE06+D3(BJ)": -0.073, "rev-vdW-DF2": -0.073, "RPBE+D3(0)": -0.078}, "top_over_the_well_eV": {"r²SCAN+rVV10": 2.2, "HSE06+D3(BJ)": 2.17, "rev-vdW-DF2": 2.23, "RPBE+D3(0)": 2.26}}, "agreement": {"top_over_the_free_gas": "The 4 functionals span 0.080 eV (4% of r²SCAN+rVV10's value), and agree on the sign.", "well_over_the_free_gas": "The 4 functionals span 0.012 eV (18% of r²SCAN+rVV10's value), and agree on the sign."}, "the_gas's_vibrations_per_cm": {"about": "Harmonic, with the sheet held still, and negative where imaginary. Those under about 100 are within the noise.", "free": [4417], "at_the_top": [419, 732, 1069, 1167, 4684], "along_the_path": -693}, "what_zero_point_energy_would_add_to_the_top_eV": 0.226, "rates": {"about": "Passages a second through one opening, from the gas at 1 bar, by harmonic transition-state theory with no tunnelling: the prefactor times exp(−top/kT). The prefactor has the ideal gas's free energy, and its vibrations and zero-point energy, free and at the top, with the sheet held still and soft or imaginary modes taken as at least 50 cm⁻¹. It counts one saddle, however many alike there are, and assumes that the opening is empty, so it's rough, by a factor of ten or more. A method whose rate would exceed that at which the gas arrives at the channel is left out.", "at_25_C": {"the_gas's_entropy_J_per_mol_K": 130, "log10_of_arrivals_per_s": 9.1, "log10_of_the_prefactor_per_s": 3.8, "log10_of_the_rate_per_s": {"r²SCAN+rVV10": -32.4, "HSE06+D3(BJ)": -31.7, "rev-vdW-DF2": -32.8, "RPBE+D3(0)": -33.1}, "spread_in_decades": 1.4}, "at_400_C": {"the_gas's_entropy_J_per_mol_K": 154, "log10_of_arrivals_per_s": 8.9, "log10_of_the_prefactor_per_s": 5.3, "log10_of_the_rate_per_s": {"r²SCAN+rVV10": -10.7, "HSE06+D3(BJ)": -10.4, "rev-vdW-DF2": -10.8, "RPBE+D3(0)": -11.0}, "spread_in_decades": 0.6}}, "well_before_the_top": {"height_A": 2.49, "from_the_axis_A": 0.11, "tilt_degrees": 12, "own_bonds_A": ["H–H 0.745"], "closest_contacts_A": ["H to O 2.83", "H to O 2.85", "H to O 2.86", "H to O 2.87", "H to C 3.30", "H to C 3.31"], "bader_charge_e": 0.0, "largest_move_of_a_sheet_atom_A": 0.01, "cell_moment_muB": 0}, "top_of_the_path": {"height_A": 0.0, "from_the_axis_A": 0.0, "tilt_degrees": 9, "own_bonds_A": ["H–H 0.719"], "closest_contacts_A": ["H to O 2.02", "H to O 2.02", "H to O 2.02", "H to O 2.02", "H to O 2.09", "H to O 2.09"], "bader_charge_e": 0.03, "widening_A": {"O": 0.09}, "largest_move_of_a_sheet_atom_A": 0.4, "cell_moment_muB": 0, "energy_of_deforming_the_sheet_alone_eV": 0.47}, "path": {"about": "In r²SCAN+rVV10 on the quicker settings and the coarser mesh, with the smearing's entropy. Here energies count from the first image, in which the gas is already near the sheet, at about -0.04 eV from the free gas. The images include the saddles that were climbed. The others are only roughly relaxed, on springs, and can lie a few per cent over those. Of two humps that mirror each other only one was climbed.", "images_height_A": [3.22, 2.67, 2.13, 1.62, 1.08, 0.51, 0.0, -0.53, -1.08, -1.6, -2.13, -2.67, -3.22], "images_eV": [0.0, -0.02, -0.01, 0.16, 0.68, 1.59, 2.16, 1.56, 0.67, 0.17, 0.0, -0.02, 0.01], "images_tilt_degrees": [33, 29, 25, 11, 2, 8, 9, 12, 5, 20, 32, 32, 46], "saddles": [{"height_A": 0.0, "eV": 2.16}]}, "structures": {"about": "Cartesian positions in Å, from r²SCAN+rVV10, of the guest and then of 24 of the sheet's atoms about its way.", "cell": [[14.737, 0.0, 0.0], [-7.368, 12.762, 0.0], [0.0, 0.0, 14.0]], "empty": ["C -1.78 2.49 0.00", "O -0.58 1.81 0.00", "C -1.82 3.89 0.00", "C 1.82 -3.89 0.00", "O 0.58 -1.81 0.00", "C 1.78 -2.49 0.00", "O 1.86 0.40 0.00", "C 3.05 -0.30 0.00", "C 0.63 2.49 0.00", "C 1.84 1.79 0.00", "C -0.60 4.62 0.00", "C 0.63 3.90 0.00", "C 2.99 -1.72 0.00", "C 4.28 0.37 0.00", "C 3.07 2.50 0.00", "C 4.30 1.79 0.00", "C -4.28 -0.37 0.00", "C -3.07 -2.50 0.00", "C -3.05 0.30 0.00", "O -1.86 -0.40 0.00", "C -2.99 1.72 0.00", "C -0.63 -3.90 0.00", "C -1.84 -1.79 0.00", "C -0.63 -2.49 0.00"], "well_before_the_top": ["H -0.04 -0.18 2.85", "H -0.03 -0.02 2.12", "C -1.78 2.49 0.00", "O -0.58 1.81 0.00", "C -1.82 3.89 0.00", "C 1.82 -3.89 0.00", "O 0.58 -1.81 -0.01", "C 1.78 -2.49 0.00", "O 1.86 0.40 0.00", "C 3.05 -0.30 0.00", "C 0.63 2.49 0.00", "C 1.84 1.79 0.00", "C -0.60 4.62 0.00", "C 0.63 3.90 0.00", "C 2.99 -1.72 0.00", "C 4.28 0.37 0.00", "C 3.07 2.50 0.00", "C 4.30 1.79 0.00", "C -4.28 -0.37 0.00", "C -3.07 -2.50 0.00", "C -3.05 0.30 0.00", "O -1.86 -0.40 -0.01", "C -2.99 1.72 0.00", "C -0.63 -3.90 0.00", "C -1.84 -1.79 0.00", "C -0.63 -2.49 0.00"], "top_of_the_path": ["H 0.03 0.05 0.35", "H -0.03 -0.05 -0.36", "C -1.81 2.52 -0.14", "O -0.62 1.89 -0.39", "C -1.83 3.90 -0.10", "C 1.83 -3.90 0.10", "O 0.62 -1.89 0.39", "C 1.81 -2.52 0.14", "O 1.94 0.41 -0.39", "C 3.08 -0.31 -0.14", "C 0.62 2.49 -0.25", "C 1.85 1.78 -0.25", "C -0.60 4.62 -0.13", "C 0.63 3.91 -0.16", "C 3.00 -1.73 0.00", "C 4.30 0.36 -0.10", "C 3.07 2.50 -0.16", "C 4.30 1.79 -0.13", "C -4.30 -0.36 0.10", "C -3.07 -2.50 0.16", "C -3.08 0.31 0.14", "O -1.94 -0.41 0.39", "C -3.00 1.73 0.00", "C -0.63 -3.91 0.16", "C -1.85 -1.78 0.25", "C -0.62 -2.49 0.25"]}, "run_times": ["r²SCAN+rVV10 relaxations of the perfect sheet's unit in VASP, at eight lattice constants (2 atoms): 292 s on 8 vCPUs (AMD EPYC).", "r²SCAN+rVV10 relaxation in VASP, with any trials of other spin states, 5 runs (70 to 72 atoms): 1,298 to 4,090 s each on 16 vCPUs (AMD EPYC, Intel Xeon).", "r²SCAN+rVV10 relaxation in VASP, with any trials of other spin states (2 atoms): 126 s on 8 vCPUs (AMD EPYC).", "a search for resting places and paths, by the learned potential PET-MAD-S 1.6 (72 atoms): 274 s on 8 vCPUs (AMD EPYC).", "r²SCAN+rVV10 relaxation of one image across its path, in VASP, 13 runs (72 atoms): 235 to 1,368 s each on 16 vCPUs (AMD EPYC, Intel Xeon).", "r²SCAN+rVV10 search for a saddle in VASP, with the guest's vibrations and any trials of other spin states there (72 atoms): 4,919 s on 16 vCPUs (AMD EPYC).", "single points in VASP, with any trials of other spin states, by r²SCAN+rVV10, rev-vdW-DF2, RPBE+D3(0), 3 runs (70 to 72 atoms): 3,358 to 4,705 s each on 16 vCPUs (AMD EPYC, Intel Xeon).", "single points in VASP, with any trials of other spin states, by r²SCAN+rVV10, HSE06+D3(BJ), 3 runs (70 to 72 atoms): 1,893 to 3,707 s each on 32 vCPUs (AMD EPYC, Intel Xeon).", "single points in VASP, with any trials of other spin states, by r²SCAN+rVV10 (70 atoms): 1,624 s on 16 vCPUs (Intel Xeon).", "the guest's vibrations by finite differences, in r²SCAN+rVV10, in VASP (2 atoms): 444 s on 8 vCPUs (Intel Xeon).", "single points in VASP, with any trials of other spin states, by r²SCAN+rVV10, rev-vdW-DF2, RPBE+D3(0) (2 atoms): 145 s on 8 vCPUs (Intel Xeon).", "single points in VASP, with any trials of other spin states, by r²SCAN+rVV10, HSE06+D3(BJ) (2 atoms): 103 s on 8 vCPUs (Intel Xeon).", "single points in VASP, with any trials of other spin states, by r²SCAN+rVV10 (2 atoms): 59 s on 8 vCPUs (Intel Xeon)."]}